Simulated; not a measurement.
{"formula": "NaBrCl3", "space_group": "P1", "property": "Bader charges", "method": {"name": "r²SCAN+rVV10, with Bader's analysis of the density", "program": "our DFT code", "known_error": "In our tests on over 100 crystals, our DFT code's and VASP's mean charges of an element differed by 0.01 e in the median, and by about 0.3 e at most, in perchlorates, where our DFT code's match a calculation with all the electrons."}, "notes": ["Sites are numbered by element in the order of the structure's list, and are given only where an element's atoms differ by 0.05 e or more.", "A Bader charge is not an oxidation state: in a salt it's usually smaller, and in an alloy it also counts how the atoms share the space.", "Our own script averages the atoms' charges, and gives any maximum of the density on a bond between two like atoms of a non-metal or metalloid to those atoms.", "The remaining notes are on the crystal's structure and ground state.", "The gap of a halide in r²SCAN+rVV10 is typically 25 to 35% too narrow, by our tests."], "caution": "The crystal's structure or ground state is in some doubt; see the notes after the results.", "structure": {"cell": {"a": 5.095, "b": 7.26, "c": 7.753, "alpha": 100.03, "beta": 89.56, "gamma": 103.38}, "sites": [["Na", "1a", 0, 0, 0], ["Na", "1a", 0.4514, 0.8828, 0.4909], ["Br", "1a", 0.4023, 0.2385, 0.3227], ["Br", "1a", 0.8298, 0.4092, 0.7508], ["Cl", "1a", 0.2537, 0.7367, 0.138], ["Cl", "1a", 0.499, 0.5998, 0.9718], ["Cl", "1a", 0.592, 0.0968, 0.8235], ["Cl", "1a", 0.8002, 0.4218, 0.2744], ["Cl", "1a", 1.0238, 0.7185, 0.692], ["Cl", "1a", 0.9503, 0.9707, 0.355]], "relaxed_in": "r²SCAN+rVV10", "starting_structure": "a calculated one from the Open Quantum Materials Database"}, "values": {"mean_charges_e": {"Na": 0.9, "Br": 0.16, "Cl": -0.35}, "charges_of_unlike_sites_e": {"Br1": 0.08, "Br2": 0.23, "Cl1": -0.15, "Cl2": -0.07, "Cl3": -0.55, "Cl4": -0.27, "Cl5": -0.45, "Cl6": -0.63}, "mean_basin_volumes_Å3": {"Na": 10.3, "Br": 31.8, "Cl": 30.2}}, "ground_state": {"method": "r²SCAN+rVV10", "program": "our DFT code", "energy_above_hull_meV_per_atom": 71, "magnetic_order": "none"}, "notes_on_the_results": {"notes": ["The basins leave out 3% of the cell, where the density is under 0.001 electrons per bohr³.", "The remaining notes are on the crystal's structure and ground state.", "The crystal's relaxation moved far from the starting structure."]}, "run_times": {"this_property": ["Our DFT code, r²SCAN+rVV10 single point with Bader charges (10 atoms, 160 k-points): 28 s on 16 vCPUs (Intel Xeon)."]}}